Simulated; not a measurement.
{"formula": "Ba2PdGa", "space_group": "R3m", "property": "magnetic moments under pressure", "method": {"name": "r²SCAN+rVV10, from cells of slightly less and more volume with the shape and atoms relaxed, at 0 K", "program": "dft", "known_error": "In our tests of r²SCAN on three strongly magnetic metals, the net moment's fall with pressure was within 12% of the measured one in two of them, but three times too small in YFe₂, and in 29 crystals whose d ln m/d ln V was 1 or more, another meta-GGA found no magnetic order in half, and typically differed by a factor of two in the rest."}, "notes": ["Its molecules, chains or layers are only weakly bound to one another, so the modulus, and any slope per GPa, is rough."], "caution": "The crystal's structure or ground state is in some doubt; see the notes after the results.", "values": {"log_moment_slope_with_log_volume": -1.69, "hydrostatic_bulk_modulus_GPa": 15.3}, "structure": {"cell": {"a": 4.511, "c": 25.917}, "sites": [["Ba", "3a", 0, 0, 0], ["Ba", "3a", 0, 0, 0.1651], ["Pd", "3a", 0, 0, 0.4159], ["Ga", "3a", 0, 0, 0.7492]], "relaxed_in": "r²SCAN+rVV10", "starting_structure": "a calculated one from the Alexandria database"}, "ground_state": {"method": "r²SCAN+rVV10", "program": "dft", "energy_above_hull_meV_per_atom": 7, "magnetic_order": "ferromagnetic", "kind_of_order_is_decided_in_this_method": false}, "notes_on_the_results": {"notes": ["With 2% less and more volume (steps of 0.02 in ln V), and the shape and atoms relaxed, in the same magnetic order, the pressure changes by +0.32 and −0.29 GPa, which is a bulk modulus of 15.3 GPa. Each 1% of volume changes a by 0.22% and c by 0.56%.", "The integral of the spin density's size, which is 0.22 μB per atom, changes by +3.61% when squeezed and by −3.14% when stretched, so d ln m/d ln V is −1.69. The net moment changes by +0.005 and −0.004 μB per formula unit.", "The remaining notes are on the crystal's structure and ground state.", "The magnetic order is undecided, since no order with opposed spins was tried. DFT often gives a metal weak moments that the real one lacks, so this one's may not be real."]}, "run_times": {"this_property": ["r²SCAN+rVV10 relaxation in a fixed cell, 5 runs (4 atoms, 1,350 k-points, spin-polarised): from 25 s (1 step) to 67 s (3 steps) on 16 vCPUs (AMD EPYC), summing to 3.4 min."]}}